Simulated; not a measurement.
{"formula": "La2CoPd", "space_group": "Amm2", "property": "altermagnetism and spin splitting", "method": {"name": "r²SCAN", "program": "dft", "known_error": "Its classing of a given order agreed with a second analysis for all 137 antiferromagnets in our tests, so it is as sure as the calculated order and structure."}, "notes": ["These values belong to the calculated collinear order, which may well not be the real one, and another order would have others.", "The remaining notes are on the crystal's structure and ground state.", "r²SCAN puts the magnetic metals Cr, Fe and Co too low in energy beside many of their compounds, so one that has been made can seem unstable, most of all where that element is among its competing phases.", "r²SCAN can give a metal moments that are too large, or that the real one lacks, and can choose the wrong order."], "structure": {"cell": {"a": 4.642, "b": 3.914, "c": 10.718}, "sites": [["La", "2a", 0, 0, 0], ["La", "2b", 0.5, 0, 0.2796], ["Pd", "2a", 0, 0, 0.7138], ["Co", "2b", 0.5, 0, 0.5505]], "relaxed_in": "r²SCAN", "starting_structure": "a guess, made by putting other elements into a structure that a learned potential had relaxed, and scaling its cell"}, "values": {"is_altermagnet": false, "largest_spin_moment_within_a_sphere_μB": 1.41}, "ground_state": {"method": "r²SCAN", "program": "dft", "energy_above_hull_meV_per_atom": 112, "magnetic_order": "antiferromagnetic"}, "notes_on_the_results": {"notes": ["In the calculated order, spins are parallel out to 3.91 Å, and opposed in all of the Co–Co pairs at 4.64 Å and in all at 5.70 Å. The real crystal's pattern can be another.", "It isn't an altermagnet, since a translation takes one spin's atoms to the other's, which makes the two spins' bands the same at every k-point. None of the orders that were searched is one."]}}